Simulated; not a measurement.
{"formula": "Cs2KCrBr6", "space_group": "Fm-3m", "property": "magnetic ground state among collinear orders", "method": {"name": "r²SCAN+U+rVV10 (U = 1 eV on Cr)", "program": "dft", "known_error": "On oxides and halides with a U in our tests, it told rightly whether a magnet has a net moment or is an antiferromagnet in 158 of 184, missed measured ordered moments by 0.3 μB on average, and gave an order to 10 of 11 that really have none. Its competing phases and elements may have used any of our builds. Put on one zero, their energies agreed within 0.13 meV per atom in nine of ten, but about one magnetic run in fifty ended in another state."}, "notes": ["The moments are spins alone, and a site's is that within a sphere whose radius is about 0.4 of its atom's shortest bond.", "In our tests on five chlorides and bromides, the gap in r²SCAN with a U was up to 1.5 eV too narrow."], "caution": "Some of these results are doubtful; see the notes after them.", "structure": {"cell": {"a": 11.133}, "sites": [["Cs", "8c", 0.25, 0.25, 0.25], ["K", "4a", 0, 0, 0], ["Cr", "4b", 0.5, 0.5, 0.5], ["Br", "24e", 0.2744, 0, 0]], "relaxed_in": "r²SCAN+U+rVV10 (U = 1 eV on Cr)", "starting_structure": "a calculated one from the Alexandria database"}, "values": {"magnetic_order": "antiferromagnetic", "kind_of_order_is_decided_in_this_method": true, "net_moment_μB_per_formula_unit": 0.0, "site_moments_μB": {"Cr": [2.89, -2.89]}, "list_of_orders": [{"order": "the ground state's order (spins opposed in half of the Cr–Cr pairs at 7.87 Å)", "energy_meV_per_magnetic_atom": -1.1}, {"order": "spins opposed in 2/3 of the Cr–Cr pairs at 7.87 Å", "energy_meV_per_magnetic_atom": -0.9}, {"order": "parallel spins", "energy_meV_per_magnetic_atom": 0}, {"order": "no moments", "energy_meV_per_magnetic_atom": 3606}]}, "ground_state": {"method": "r²SCAN+U+rVV10", "program": "dft", "energy_above_hull_meV_per_atom": 20}, "notes_on_the_results": {"notes": ["By their coarse meshes of k-points, the list's energies can be several meV off.", "Spins are opposed in half of the Cr–Cr pairs at 7.87 Å and in all at 11.13 Å. The spins form alternating (111) layers, 6.4 Å apart. With its spins parallel, the net moment is 3.00 μB per formula unit, which counts the spin outside the spheres too. The spins lie 7.9 Å or more apart and hardly couple, so they would be paramagnetic at all but the lowest temperatures.", "This is the lowest state found from four collinear starts. The list's distances and energies, per Cr, are from rougher runs with fewer k-points, on the structure relaxed from parallel spins. With the full k-points, and relaxed only where that promised a gain, this state lies 0.9 meV per Cr below parallel spins. Relaxing this order promised next to no gain, so its structure is the one to which the parallel start relaxed. In the list, the state at +3606 is a metal."]}}